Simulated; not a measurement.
{"formula": "Ca2P2Se6", "space_group": "P2_1/c", "property": "Seebeck coefficient against doping and temperature", "of": {"carriers": "holes"}, "method": {"name": "Boltzmann equation at a constant relaxation time, on HSE06's bands with spin–orbit coupling, as our own script fitted them to its levels and r²SCAN's", "program": "The DFT code and BoltzTraP2 26.3.1", "known_error": "In our only tests with gaps over 1 eV in r²SCAN, on three oxides and TiCoSb, whose gaps reach 2.2 eV, it fell short of all 14 measured coefficients, typically by a third. Our checks add no k-points between the lines that a note describes, so a value can occasionally be off by several times what they show, above all where many bands cross near an edge, as in a supercell."}, "notes": ["Each mass is that of one parabolic band with as many holes and the same conductivity or Seebeck coefficient.", "The values without an axis are for grains of all orientations side by side. In so low a symmetry the axes are the conductivity's principal ones, which are found anew at each doping and temperature.", "While one sign of carrier conducts, the coefficient depends on how the relaxation time changes with energy, and not on its length. The second set of values has scattering in proportion to the density of states, which in doped crystals missed measurements by more, nearly always falling short, and sometimes had the wrong sign.", "The highest power factor is sought among the dopings of 10¹⁷ to 10²¹ per cm³ that give the coefficient the carriers' own sign, and leave the Fermi level within 0.5 eV of the gap.", "Doping only moves the Fermi level in the static crystal's bands, which is crude at 10²¹ per cm³. Phonon drag and polarons are left out, and whether the crystal can be so doped or so heated isn't calculated.", "The remaining notes are on the crystal's structure and ground state.", "The gap in r²SCAN is typically 20 to 30% too narrow, by our tests."], "caution": "The crystal's structure or ground state is in some doubt; see the notes after the results.", "structure": {"cell": {"a": 6.897, "b": 7.575, "c": 11.697, "beta": 124.04}, "sites": [["Ca", "4e", 0.2145, 0.1154, 0.2529], ["P", "4e", 0.1289, 0.6064, 0.0636], ["Se", "4e", 0.0947, 0.1898, 0.9352], ["Se", "4e", 0.2737, 0.7011, 0.9493], ["Se", "4e", 0.3877, 0.0127, 0.7631]], "relaxed_in": "r²SCAN", "starting_structure": "a measured one from the Crystallography Open Database"}, "values": {"net_doping_per_cm3": [1e+18, 1e+19, 1e+20, 1e+21], "seebeck_coefficient_microvolt_per_K": {"300 K": [676, 478, 284, 109], "600 K": [746, 548, 350, 153], "900 K": [775, 577, 378, 179]}, "seebeck_coefficient_with_scattering_by_density_of_states_microvolt_per_K": {"300 K": [584, 387, 201, 75], "600 K": [698, 500, 304, 124], "900 K": [745, 547, 349, 157]}, "seebeck_coefficient_by_axis_microvolt_per_K": {"best conducting": {"300 K": [679, 481, 288, 116], "600 K": [750, 551, 353, 157], "900 K": [776, 578, 379, 179]}, "second": {"300 K": [672, 474, 280, 100], "600 K": [740, 542, 344, 147], "900 K": [772, 573, 375, 176]}, "third": {"300 K": [673, 475, 282, 101], "600 K": [742, 544, 346, 151], "900 K": [779, 581, 382, 186]}}, "conductivity_over_relaxation_time_1e18_per_ohm_m_s": {"300 K": [0.014, 0.14, 1.4, 11], "600 K": [0.0098, 0.098, 0.96, 8.4], "900 K": [0.0074, 0.074, 0.73, 6.5]}, "conductivity_over_relaxation_time_by_axis_1e18_per_ohm_m_s": {"best conducting": {"300 K": [0.023, 0.23, 2.2, 18], "600 K": [0.016, 0.16, 1.6, 14], "900 K": [0.012, 0.12, 1.2, 11]}, "second": {"300 K": [0.012, 0.12, 1.2, 9.1], "600 K": [0.0082, 0.081, 0.8, 6.8], "900 K": [0.006, 0.06, 0.6, 5.2]}, "third": {"300 K": [0.0075, 0.075, 0.72, 5.6], "600 K": [0.005, 0.05, 0.49, 4.2], "900 K": [0.0038, 0.038, 0.37, 3.3]}}, "fermi_level_below_the_valence_band_top_eV": {"300 K": [-0.13, -0.07, -0.01, 0.07], "600 K": [-0.34, -0.22, -0.1, 0.04], "900 K": [-0.56, -0.38, -0.2, 0.0]}, "conductivity_mass_in_electron_masses": {"300 K": [2.0, 2.0, 2.1, 2.6], "600 K": [2.9, 2.9, 2.9, 3.4], "900 K": [3.8, 3.8, 3.8, 4.3]}, "seebeck_mass_in_electron_masses": {"300 K": [4.1, 4.1, 4.2, 4.0], "600 K": [3.5, 3.5, 3.5, 3.1], "900 K": [3.0, 3.0, 2.9, 2.7]}, "highest_power_factor_over_relaxation_time_1e10_W_per_m_K2_s": {"300 K": 15, "600 K": 21, "900 K": 21}, "doping_at_that_power_factor_per_cm3": {"300 K": 4e+20, "600 K": 7e+20, "900 K": 8e+20}, "seebeck_coefficient_at_that_power_factor_microvolt_per_K": {"300 K": 170, "600 K": 189, "900 K": 196}, "gap_of_these_bands_eV": 3.16}, "ground_state": {"method": "r²SCAN", "program": "dft", "energy_above_hull_meV_per_atom": 0, "magnetic_order": "none"}, "notes_on_the_results": {"notes": ["The bands are r²SCAN's, corrected by a fit to HSE06's own levels at 35 k-points. Near the edges the fit misses a point that is left out of it by about 4 meV, on average.", "The bands have a gap of 3.16 eV, against a gap of 2.59 eV in r²SCAN with spin–orbit coupling.", "Within 0.3 eV of their top, the valence bands have maxima at a point near k = (0.3, 0, −0.15) (2 valleys), at the zone-boundary point k = (0.5, 0, 0) (one valley, 0.03 eV lower), at a point near k = (0.23, 0, 0.14) (2 valleys, 0.11 eV lower) and at the zone-boundary point k = (0.5, 0, 0) (one valley, 0.27 eV lower). Here k is in the reciprocal axes of the conventional cell. Valleys with a barrier of under 15 meV between them count as one. Where two bands cross, the interpolation can make the crossing look like a valley.", "The sums count the calculated bands' states within 1.2 eV of the band edges, with BoltzTraP2's limit on the Fermi function's argument (fd._FD_XMAX) set to 60. For the second set, our script finds the mean squared velocity at each energy in bins of 0.005 meV, on up to eight randomly shifted k-meshes.", "BoltzTraP2 interpolated the bands from 459 k-points that symmetry leaves distinct, and misses further points near the edges by about 1 meV. The crystal's lattice planes lie up to 9.7 Å apart, so each k-point near a band edge was put on a line of 12 across the zone, at right angles to those planes. As a check, the sums were repeated with lines of half as many, and with a Fourier series that is smoother from one line to the next, each time with other random shifts. That changes the given tables of Seebeck coefficients and conductivities by 3% or less, with a coefficient's size taken as at least 86 μV/K and at most 500.", "The remaining notes are on the crystal's structure and ground state.", "Learned potentials relaxed some other structures of this formula and put them higher, and DFT didn't calculate them, so one may still be lower."]}, "run_times": {"this_property": ["r²SCAN+SOC single point with band energies, 8 runs (20 atoms, 24 k-points): from 19 s (bands at 5 k-points) to 89 s (bands at 50 k-points) on 16 vCPUs (AMD EPYC), summing to 7.3 min.", "Gaussian-process model of a hybrid's correction to the bands, 3 runs: 1 to 2 s each on 4 vCPUs (AMD EPYC), summing to 5 s.", "HSE06+SOC single point with band energies, 5 runs (20 atoms, 8 k-points, bands at 6 k-points, light settings): 1.7 to 2.3 min each on 32 vCPUs (AMD EPYC), summing to 9.5 min.", "r²SCAN+SOC single point with band energies, 5 runs (20 atoms, 24 k-points): from 69 s to 1.9 min (both of those: bands at 52 k-points) on 16 vCPUs (Intel Xeon), summing to 8.2 min.", "BoltzTraP2, band interpolation and Boltzmann transport, 3 runs (20 atoms, 21 bands): from 10 s to 14 s (both of those: 459 irreducible k-points) on 4 vCPUs (AMD EPYC), summing to 35 s.", "BoltzTraP2, band interpolation and search for valleys (20 atoms, 21 bands, 206 irreducible k-points): 2 s on 4 vCPUs (AMD EPYC).", "Together these used 9.3 vCPU-hours."]}}